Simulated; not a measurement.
{"material": "amorphous Nb₀.₇Hf₀.₃O₂.₀₁N₀.₂₂ on GaN", "family": "amorphous insulators on GaN and silicon carbide", "design": {"channel": "GaN", "host": "Nb", "guest": "Hf", "share": 0.3, "nitrogen": 0.1}, "what": "one cell of amorphous Nb₀.₇Hf₀.₃O₂.₀₁N₀.₂₂", "formula": "Hf9Nb21N7O60", "method": "Quenched from the melt with the learned potential PET-MAD, which also gave the vibrations, and relaxed with its cell in r²SCAN (our DFT code). The gap with vibrations is from one snapshot, so its difference from the gap at rest is noisy. A gap is at Γ. It passes over one filled level for every 20 anions, and up to as many empty ones that are spread over fewer than ten atoms. The optical permittivity is from r²SCAN in VASP.", "check_against_measurements": {"summary": "Barriers for holes were compared with 18 photoemission values from three groups, mostly of simple oxides on GaN. A change of insulator within one group's values was 0.63 eV off, against 1.03 eV for predicting no change, but among the metal oxides alone it was hardly better than predicting no change. Barriers for electrons failed the same check (1.6 eV off, no better than no change), and oxynitrides, the interface's own dipole and the other properties are unchecked.", "properties": {"barrier for holes": {"bar": "missed, with an error in a change of 0.63 eV, where 0.5 was allowed and predicting no change gives 1.03", "least_change_taken_as_resolved": "0.65 eV"}}, "failed": {"barrier for electrons": "an error in a change of 1.63 eV, against a bar of 0.50 and 1.60 for predicting no change"}}, "known_limit": "Against 12 measured cases on GaN and SiC, ten of this method's conduction edges were within about 0.8 eV, as often high as low. MgO's was about 3 eV too low, and that of an oxide of Al and Ti 1.5 eV too high. So a change in the barrier for electrons between insulators was no better than predicting none.", "caveats": ["By our own rule, a cell is partly crystallised if its cations' strongest Bragg peak is over half a perfect crystal's. Glassy ones have 0.15 to 0.4 of it, and some lie between.", "The hybrid's gaps of these glasses can miss those of real films by about 2 eV either way. Silica's is 9.9 eV against a measured 8.9 (Afanas'ev and Stesmans, 2000), and MgO's barriers on GaN are 2.3 eV for holes and 0.1 for electrons, against a measured 1.2 and 2.8 (Supardan and colleagues, 2019)."], "quench_ps": 13.8, "partly_crystallised": false, "gap_ev": {"r2scan": 2.987, "hse06": 3.87, "dielectric_dependent_pbe0": 4.521, "dielectric_dependent_pbe0_with_vibrations": 4.417}, "cations": {"Hf": {"anions_around": 5.889, "median_bond_angstrom": 2.071}, "Nb": {"anions_around": 5.476, "median_bond_angstrom": 1.974}}, "largest_force_left_ev_angstrom": 0.033, "structure_from_learned_potential": {"lattice_angstrom": [[11.616, 0.0, 0.0], [0.0, 11.616, 0.0], [0.0, 0.0, 11.616]], "sites_fractional": [["Nb", 0.6864, 0.7992, 0.657], ["O", 0.6844, 0.9737, 0.646], ["Nb", 0.5476, 0.9104, 0.9765], ["O", 0.9578, 0.5534, 0.4649], ["O", 0.8173, 0.971, 0.8076], ["O", 0.6996, 0.9736, 0.9902], ["Nb", 0.9042, 0.3109, 0.3057], ["Hf", 0.5204, 0.6371, 0.06], ["Nb", 0.1262, 0.1059, 0.9716], ["Nb", 0.1491, 0.8607, 0.4668], ["Nb", 0.0098, 0.0207, 0.242], ["Nb", 0.9686, 0.4228, 0.5886], ["Nb", 0.3999, 0.4822, 0.7996], ["O", 0.4229, 0.3306, 0.8406], ["O", 0.4905, 0.1868, 0.4739], ["O", 0.7257, 0.2005, 0.6003], ["O", 0.328, 0.7563, 0.7399], ["O", 0.0202, 0.8568, 0.5802], ["Hf", 0.3909, 0.1633, 0.8071], ["O", 0.2431, 0.2226, 0.4054], ["O", 0.7948, 0.4667, 0.8372], ["N", 0.766, 0.174, 0.8807], ["O", 0.6301, 0.7782, 0.0664], ["O", 0.9442, 0.3353, 0.7214], ["O", 0.7666, 0.2612, 0.2456], ["N", 0.9102, 0.115, 0.3396], ["Nb", 0.9262, 0.7086, 0.5598], ["O", 0.1289, 0.4133, 0.5778], ["O", 0.2415, 0.9571, 0.555], ["Nb", 0.6623, 0.0575, 0.8125], ["O", 0.8772, 0.4707, 0.2575], ["N", 0.9082, 0.3127, 0.4727], ["O", 0.9048, 0.888, 0.9926], ["O", 0.7273, 0.9281, 0.228], ["O", 0.0573, 0.3081, 0.2465], ["Nb", 0.8744, 0.0509, 0.9546], ["O", 0.4125, 0.4996, 0.6391], ["O", 0.5856, 0.1217, 0.2192], ["N", 0.245, 0.522, 0.7836], ["O", 0.2746, 0.4293, 0.26], ["Nb", 0.9736, 0.9291, 0.7354], ["O", 0.1199, 0.9749, 0.3546], ["O", 0.1468, 0.6568, 0.6193], ["O", 0.3776, 0.0272, 0.3387], ["Hf", 0.3328, 0.1034, 0.5098], ["O", 0.3534, 0.9889, 0.7936], ["O", 0.5262, 0.0796, 0.92], ["Hf", 0.1618, 0.6866, 0.8042], ["O", 0.7121, 0.0686, 0.4265], ["O", 0.8449, 0.675, 0.199], ["Nb", 0.8451, 0.6155, 0.8231], ["O", 0.1951, 0.9585, 0.0029], ["O", 0.4144, 0.6163, 0.1849], ["O", 0.4632, 0.9939, 0.5767], ["O", 0.9819, 0.2094, 0.9749], ["O", 0.4827, 0.5654, 0.9125], ["O", 0.2454, 0.1842, 0.9087], ["Nb", 0.5982, 0.1051, 0.5529], ["O", 0.2491, 0.7577, 0.408], ["O", 0.1087, 0.1083, 0.1434], ["O", 0.0056, 0.7556, 0.4087], ["N", 0.5636, 0.8839, 0.8162], ["Nb", 0.8004, 0.5291, 0.1071], ["O", 0.2063, 0.711, 0.9702], ["Nb", 0.7455, 0.0825, 0.2561], ["Nb", 0.4305, 0.0817, 0.2061], ["O", 0.3327, 0.2062, 0.1688], ["N", 0.0199, 0.0377, 0.8637], ["Hf", 0.2775, 0.6224, 0.2893], ["O", 0.6451, 0.5208, 0.1147], ["O", 0.8144, 0.6485, 0.9909], ["Hf", 0.8038, 0.8223, 0.1071], ["O", 0.6996, 0.6807, 0.7695], ["Hf", 0.9729, 0.6238, 0.3069], ["O", 0.5394, 0.7772, 0.6096], ["Hf", 0.872, 0.3135, 0.8819], ["O", 0.9537, 0.8799, 0.2079], ["O", 0.1024, 0.848, 0.7838], ["Nb", 0.278, 0.8267, 0.0481], ["N", 0.7782, 0.7491, 0.5246], ["O", 0.8626, 0.0772, 0.1272], ["O", 0.3213, 0.1849, 0.655], ["O", 0.4202, 0.9651, 0.0943], ["O", 0.2549, 0.7857, 0.1936], ["O", 0.0054, 0.6217, 0.8474], ["Nb", 0.2463, 0.5297, 0.5986], ["O", 0.896, 0.5611, 0.6583], ["O", 0.5554, 0.1453, 0.7195], ["O", 0.8859, 0.7779, 0.7212], ["Nb", 0.2208, 0.2873, 0.2641], ["Nb", 0.4236, 0.8757, 0.7077], ["Hf", 0.8605, 0.1398, 0.5179], ["O", 0.8641, 0.4048, 0.035], ["O", 0.1177, 0.5956, 0.2378], ["O", 0.9567, 0.0583, 0.627], ["O", 0.2931, 0.5488, 0.4481], ["O", 0.4295, 0.78, 0.9904]]}, "structure_after_r2scan": {"lattice_angstrom": [[11.576, 0.03, 0.046], [0.03, 11.282, 0.44], [0.046, 0.44, 11.818]], "sites_fractional": [["Nb", 0.6908, 0.8103, 0.6527], ["O", 0.7011, 0.9898, 0.648], ["Nb", 0.544, 0.913, 0.9787], ["O", 0.9144, 0.5607, 0.4589], ["O", 0.8245, 0.9664, 0.8171], ["O", 0.7006, 0.9698, 0.9957], ["Nb", 0.9177, 0.3055, 0.2952], ["Hf", 0.5149, 0.6342, 0.0623], ["Nb", 0.1326, 0.0897, 0.9656], ["Nb", 0.1662, 0.8435, 0.4836], ["Nb", 0.0056, 0.9948, 0.2528], ["Nb", 0.959, 0.4239, 0.5805], ["Nb", 0.4051, 0.4964, 0.7972], ["O", 0.4368, 0.3381, 0.8273], ["O", 0.4896, 0.2103, 0.4687], ["O", 0.7299, 0.2225, 0.5797], ["O", 0.3435, 0.7459, 0.7608], ["O", 0.0179, 0.8628, 0.5772], ["Hf", 0.3921, 0.1701, 0.8005], ["O", 0.2438, 0.2282, 0.4029], ["O", 0.7918, 0.4631, 0.8279], ["N", 0.7682, 0.1706, 0.8802], ["O", 0.6242, 0.7742, 0.0745], ["O", 0.9346, 0.3301, 0.7142], ["O", 0.7743, 0.2634, 0.2398], ["N", 0.9114, 0.104, 0.3385], ["Nb", 0.9223, 0.7158, 0.5574], ["O", 0.1164, 0.4344, 0.5823], ["O", 0.2535, 0.953, 0.5567], ["Nb", 0.6691, 0.0584, 0.8088], ["O", 0.8904, 0.4712, 0.2479], ["N", 0.9252, 0.3093, 0.4572], ["O", 0.907, 0.8785, 0.0135], ["O", 0.6959, 0.9286, 0.2494], ["O", 0.07, 0.2943, 0.2281], ["Nb", 0.8794, 0.0406, 0.9594], ["O", 0.4158, 0.5258, 0.6361], ["O", 0.5841, 0.1377, 0.2146], ["N", 0.2455, 0.5122, 0.7813], ["O", 0.2849, 0.4428, 0.2461], ["Nb", 0.9771, 0.9297, 0.7333], ["O", 0.1175, 0.9611, 0.3626], ["O", 0.1783, 0.6844, 0.612], ["O", 0.39, 0.0306, 0.3482], ["Hf", 0.3376, 0.1114, 0.5121], ["O", 0.3578, 0.9921, 0.7878], ["O", 0.5247, 0.0824, 0.9175], ["Hf", 0.1685, 0.6797, 0.8135], ["O", 0.7073, 0.0746, 0.4287], ["O", 0.818, 0.6713, 0.1905], ["Nb", 0.8455, 0.6153, 0.8223], ["O", 0.2235, 0.9472, 0.9884], ["O", 0.383, 0.6542, 0.1641], ["O", 0.4732, 0.0085, 0.5832], ["O", 0.9782, 0.1939, 0.9759], ["O", 0.4761, 0.5625, 0.9229], ["O", 0.2471, 0.1849, 0.9008], ["Nb", 0.5989, 0.127, 0.55], ["O", 0.2683, 0.7615, 0.4019], ["O", 0.0941, 0.0616, 0.1303], ["O", 0.0306, 0.7396, 0.4247], ["N", 0.5736, 0.8881, 0.8181], ["Nb", 0.791, 0.5182, 0.1085], ["O", 0.2075, 0.6937, 0.9763], ["Nb", 0.7408, 0.0849, 0.263], ["Nb", 0.4353, 0.0775, 0.2086], ["O", 0.3262, 0.2006, 0.167], ["N", 0.0273, 0.026, 0.865], ["Hf", 0.2588, 0.627, 0.2886], ["O", 0.6332, 0.5118, 0.1258], ["O", 0.8066, 0.6295, 0.9806], ["Hf", 0.7845, 0.8422, 0.1294], ["O", 0.6982, 0.6779, 0.7607], ["Hf", 0.9529, 0.6461, 0.3048], ["O", 0.5413, 0.793, 0.6107], ["Hf", 0.8726, 0.311, 0.8817], ["O", 0.9344, 0.8451, 0.2462], ["O", 0.1094, 0.8432, 0.7742], ["Nb", 0.2791, 0.8044, 0.0575], ["N", 0.778, 0.7723, 0.52], ["O", 0.8514, 0.0478, 0.137], ["O", 0.3231, 0.1955, 0.6494], ["O", 0.4296, 0.9535, 0.1104], ["O", 0.2084, 0.7909, 0.1939], ["O", 0.0083, 0.6165, 0.8469], ["Nb", 0.2526, 0.5384, 0.5966], ["O", 0.9081, 0.5665, 0.6599], ["O", 0.565, 0.1571, 0.7163], ["O", 0.882, 0.7819, 0.7199], ["Nb", 0.2303, 0.2953, 0.2589], ["Nb", 0.4325, 0.8746, 0.7175], ["Hf", 0.8611, 0.1392, 0.5116], ["O", 0.85, 0.3936, 0.0332], ["O", 0.0984, 0.5894, 0.2553], ["O", 0.9611, 0.0675, 0.63], ["O", 0.2855, 0.5389, 0.4445], ["O", 0.431, 0.7846, 0.9784]]}, "run_times": ["r²SCAN and HSE06 on the channel's crystal in our DFT code (4 atoms): 11 s on 16 vCPUs (Intel Xeon).", "melt, quench and vibrations of the glass with PET-MAD, 6 runs (97 atoms): 1,223 to 1,701 s each on 4 vCPUs (AMD EPYC).", "r²SCAN relaxation of the glass in our DFT code, 6 runs (97 atoms): 277 to 909 s each on 16 vCPUs (Intel Xeon).", "levels of the glass in our DFT code, once with HSE06 and twice with dielectric-dependent PBE0, 6 runs (97 atoms): 410 to 1,026 s each on 16 vCPUs (AMD EPYC, Intel Xeon).", "melt and quench of the insulator on the channel with PET-MAD, 10 runs (283 atoms): 596 to 1,910 s each on 16 vCPUs (AMD EPYC, Intel Xeon).", "r²SCAN relaxation of the stack in our DFT code, 10 runs (373 atoms): 448 to 1,454 s each on 16 vCPUs (Intel Xeon)."]}